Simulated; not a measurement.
{"formula": "Li3Sb", "space_group": "P6_3/mmc", "property": "quasiparticle band gap", "method": {"name": "G₀W₀ from r²SCAN, without phonons or spin–orbit coupling, but for the values that name the coupling", "program": "dft", "known_error": "In our tests on 16 semiconductors with heavy atoms, none an oxide, G₀W₀ from r²SCAN missed the measured band gap by 0.2 eV on average without spin–orbit coupling, and by 0.13 with it."}, "notes": ["For the gap with spin–orbit coupling, each band edge is moved as the coupling moves it in r²SCAN.", "The DFT code gives the quasiparticle levels, and our own scripts extrapolate them in plane waves and k-points and interpolate them onto a denser mesh of k-points."], "values": {"band_gap_eV": 1.48, "gap_type": "indirect", "valence_top_at": "Γ", "conduction_bottom_at": "K", "least_direct_gap_eV": 2.88, "least_direct_gap_at": "Γ", "numerical_error_eV": 0.09, "quasiparticle_weight_at_valence_top": 0.77, "quasiparticle_weight_at_conduction_bottom": 0.79, "gap_between_the_same_states_in_r²SCAN_eV": 0.86, "gap_between_the_same_states_with_bare_exchange_eV": 5.0, "band_gap_with_spin_orbit_eV": 1.29, "least_direct_gap_with_spin_orbit_eV": 2.68}, "measured": ["Measured: band gap 1.0 eV (hexagonal, n-type photocathode).", "Measured: band gap 1.0 eV (α, Na3As type, thermal gap, approximate).", "Measured on Li3Sb (Fm-3m): smallest direct gap 3.1 eV (film, optical)."], "structure": {"cell": {"a": 4.679, "c": 8.329}, "sites": [["Li", "2b", 0, 0, 0.25], ["Li", "4f", "1/3", "2/3", 0.5877], ["Sb", "2c", "1/3", "2/3", 0.25]], "relaxed_in": "r²SCAN", "starting_structure": "a measured one from the Crystallography Open Database"}, "ground_state": {"method": "r²SCAN", "program": "dft", "energy_above_hull_meV_per_atom": 0, "band_gap_eV": 0.86, "band_gap_with_spin_orbit_eV": 0.66, "magnetic_order": "none"}, "notes_on_the_results": {"notes": ["On 144 k-points, with the screening and the empty bands cut off at 100 eV, G₀W₀'s gap is an unconverged 1.28 eV. Extrapolating the mesh, from 81 and 144 points, changes that by 0.00 eV. Extrapolating the basis, by runs with harder PAW files and cutoffs of up to 260 eV on a coarser mesh, and by a remainder that is fitted to higher cutoffs in small cells, changes it by +0.20 eV. The numerical error is about ±0.09 eV, mostly from carrying the basis's effect from the coarser mesh to the edge states."]}, "run_times": {"this_property": ["G₀W₀@r²SCAN quasiparticle energies with their ground state, 5 runs (8 atoms): from 6 s (4 k-points, 383 bands, 100 eV screening cutoff) to 37 s (81 k-points, 383 bands, 100 eV screening cutoff) on 4 vCPUs (Intel Xeon), summing to 1.7 min.", "G₀W₀@r²SCAN quasiparticle energies with their ground state (8 atoms, 144 k-points, 383 bands, 100 eV screening cutoff): 14 s on 16 vCPUs (AMD EPYC).", "r²SCAN single point with band energies, 2 runs (8 atoms, 196 k-points): 7 s (bands at 1 k-point) and 9 s (bands at 26 k-points) on 4 vCPUs (Intel Xeon).", "r²SCAN+SOC single point with band energies (8 atoms, 144 k-points, with a search for the band edges over many further k-points): 7 s on 16 vCPUs (AMD EPYC).", "Together these used 13 vCPU-minutes."]}}